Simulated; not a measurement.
{"formula": "Mg3P2", "space_group": "P4_2/nmc", "property": "effective masses", "method": {"name": "r²SCAN without spin–orbit coupling or phonons, as the bare bands' conductivity masses, averaged over each edge's carriers at 300 K", "program": "The DFT code and BoltzTraP2 26.3.1", "known_error": "In our tests against HSE06 with spin–orbit coupling, r²SCAN's mean masses were 8% off for the electrons of 12 semiconductors and 13% off for the holes of nine, which were mostly too light."}, "notes": ["A carrier's mass is the harmonic mean over directions.", "The distance to the next band is the least at one k-point, among the states within 0.1 eV of the edge.", "The remaining notes are on the crystal's structure and ground state.", "The gap in r²SCAN is typically 20 to 30% too narrow, by our tests."], "caution": "The crystal's structure or ground state is in some doubt; see the notes after the results.", "values": {"electron_mass_mₑ": 0.35, "electron_masses_by_direction_mₑ": {"in the ab plane": 0.35, "along c": 0.34}, "electron_density_of_states_mass_mₑ": 0.34, "effective_density_of_conduction_states_at_300_K_per_cm3": 4.9e+18, "conduction_bottom_at": "Γ", "distance_to_the_next_conduction_band_eV": 0.14, "hole_mass_mₑ": 1.2, "hole_masses_by_direction_mₑ": {"in the ab plane": 1.1, "along c": 1.5}, "hole_density_of_states_mass_mₑ": 3.9, "effective_density_of_valence_states_at_300_K_per_cm3": 2e+20, "valence_top_at": "Γ", "distance_to_the_next_valence_band_eV": 0.0}, "structure": {"origin_choice": 2, "cell": {"a": 8.485, "c": 12.095}, "sites": [["Mg", "8g", 0.25, 0.03, 0.1214], ["Mg", "8g", 0.25, 0.507, 0.3814], ["Mg", "8g", 0.25, 0.5255, 0.8582], ["P", "4c", 0.75, 0.25, 0.5026], ["P", "4d", 0.25, 0.25, 0.4794], ["P", "8f", 0.0078, 0.9922, 0.25]], "relaxed_in": "r²SCAN", "starting_structure": "a guess, made by putting other elements into another crystal's structure, and relaxing or resizing it with learned potentials"}, "ground_state": {"method": "r²SCAN", "program": "dft", "energy_above_hull_meV_per_atom": 24, "magnetic_order": "none"}, "notes_on_the_results": {"notes": ["Two bands meet at the valence top, to within 5 meV.", "The remaining notes are on the crystal's structure and ground state.", "The crystal lies 24 meV per atom above another structure of this formula, a measured one (COD 1011360) in space group Ia-3."]}, "run_times": {"this_property": ["r²SCAN single point with band energies, 6 runs (40 atoms, 18 k-points): from 12 s (bands at 15 k-points) to 2.0 min (bands at 320 k-points) on 16 vCPUs (AMD EPYC), summing to 7.1 min.", "r²SCAN single point with band energies (40 atoms, 18 k-points, bands at 1 k-point): 23 s on 4 vCPUs (AMD EPYC).", "BoltzTraP2, band interpolation and Boltzmann transport (40 atoms, 12 bands, 562 irreducible k-points): 10 s on 4 vCPUs (AMD EPYC).", "Together these used 1.9 vCPU-hours."]}}